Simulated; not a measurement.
{"formula": "Ag2ZnScF7", "space_group": "Imm2", "property": "Seebeck coefficient against doping and temperature", "of": {"carriers": "holes"}, "method": {"name": "Boltzmann equation at a constant relaxation time, on HSE06's bands with spin–orbit coupling, as our own script fitted them to its levels and r²SCAN's", "program": "The DFT code and BoltzTraP2 26.3.1", "known_error": "In our only tests with gaps over 1 eV in r²SCAN, on three oxides and TiCoSb, whose gaps reach 2.2 eV, it fell short of all 14 measured coefficients, typically by a third."}, "notes": ["BoltzTraP2 interpolated the bands from 79 k-points that symmetry leaves distinct, and misses further points near the edges by about 1 meV.", "Each mass is that of one parabolic band with as many holes and the same conductivity or Seebeck coefficient.", "The values without an axis are for grains of all orientations side by side.", "While one sign of carrier conducts, the coefficient depends on how the relaxation time changes with energy, and not on its length. The second set of values has scattering in proportion to the density of states, which in doped crystals missed measurements by more, nearly always falling short, and sometimes had the wrong sign.", "Doping only moves the Fermi level in the static crystal's bands, which is crude at 10²¹ per cm³. Phonon drag and polarons are left out, and whether the crystal can be so doped or so heated isn't calculated.", "The remaining notes are on the crystal's structure and ground state.", "r²SCAN puts Cu's and Ag's filled d levels too high, so such a compound's gap is typically 1 to 2 eV too narrow, and can close."], "caution": "Some of these results are doubtful; see the notes after them.", "structure": {"cell": {"a": 7.445, "b": 10.61, "c": 7.785}, "sites": [["Ag", "4c", 0.2431, 0, 0], ["Ag", "4d", 0, 0.2635, 0.2146], ["Zn", "4c", 0.2477, 0, 0.4661], ["Sc", "4d", 0, 0.2485, 0.7186], ["F", "2a", 0, 0, 0.3762], ["F", "2b", 0, 0.5, 0.0489], ["F", "4d", 0, 0.1552, 0.948], ["F", "4d", 0, 0.3474, 0.4932], ["F", "8e", 0.1979, 0.133, 0.6458], ["F", "8e", 0.1999, 0.3663, 0.7857]], "relaxed_in": "r²SCAN", "starting_structure": "a calculated one from the Materials Cloud three-dimensional crystals database, as copied in the data set Massive Atomic Diversity"}, "values": {"net_doping_per_cm3": [1e+18, 1e+19, 1e+20, 1e+21], "seebeck_coefficient_microvolt_per_K": {"300 K": [783, 584, 386, 189], "600 K": [813, 615, 416, 214], "900 K": [824, 625, 426, 224]}, "seebeck_coefficient_with_scattering_by_density_of_states_microvolt_per_K": {"300 K": [741, 543, 346, 160], "600 K": [813, 614, 416, 219], "900 K": [833, 634, 436, 236]}, "seebeck_coefficient_by_axis_microvolt_per_K": {"a": {"300 K": [800, 601, 403, 208], "600 K": [826, 627, 429, 226], "900 K": [836, 638, 439, 236]}, "b": {"300 K": [764, 566, 368, 178], "600 K": [816, 618, 419, 220], "900 K": [828, 630, 431, 229]}, "c": {"300 K": [777, 578, 380, 178], "600 K": [801, 602, 403, 200], "900 K": [809, 611, 412, 208]}}, "conductivity_over_relaxation_time_1e18_per_ohm_m_s": {"300 K": [0.0014, 0.014, 0.14, 1.2], "600 K": [0.0008, 0.008, 0.08, 0.74], "900 K": [0.00057, 0.0057, 0.056, 0.53]}, "conductivity_over_relaxation_time_by_axis_1e18_per_ohm_m_s": {"a": {"300 K": [0.0015, 0.015, 0.15, 1.4], "600 K": [0.00097, 0.0097, 0.096, 0.91], "900 K": [0.00072, 0.0072, 0.072, 0.68]}, "b": {"300 K": [0.00067, 0.0067, 0.066, 0.55], "600 K": [0.00037, 0.0037, 0.036, 0.34], "900 K": [0.00026, 0.0026, 0.026, 0.25]}, "c": {"300 K": [0.002, 0.02, 0.2, 1.8], "600 K": [0.0011, 0.011, 0.11, 0.97], "900 K": [0.00071, 0.0071, 0.07, 0.65]}}, "fermi_level_below_the_valence_band_top_eV": {"300 K": [-0.19, -0.13, -0.07, 0.0], "600 K": [-0.42, -0.3, -0.18, -0.06], "900 K": [-0.67, -0.49, -0.31, -0.12]}, "conductivity_mass_in_electron_masses": {"300 K": [20, 20, 20, 23], "600 K": [35, 35, 35, 38], "900 K": [50, 50, 50, 54]}, "seebeck_mass_in_electron_masses": {"300 K": [9.4, 9.4, 9.3, 8.8], "600 K": [5.9, 5.9, 5.9, 5.4], "900 K": [4.3, 4.3, 4.3, 3.9]}, "highest_power_factor_over_relaxation_time_1e10_W_per_m_K2_s": {"300 K": 4.4, "600 K": 3.4, "900 K": 2.6}, "doping_at_that_power_factor_per_cm3": {"300 K": 1e+21, "600 K": 1e+21, "900 K": 1e+21}, "seebeck_coefficient_at_that_power_factor_microvolt_per_K": {"300 K": 193, "600 K": 214, "900 K": 224}, "gap_of_these_bands_eV": 3.9}, "ground_state": {"method": "r²SCAN", "program": "dft", "energy_above_hull_meV_per_atom": 12, "magnetic_order": "none"}, "notes_on_the_results": {"notes": ["The holes are so heavy that they may hop rather than move in bands, which the calculation assumes.", "The bands are r²SCAN's, corrected by a fit to HSE06's own levels at 36 k-points. Near the edges the fit misses a point that is left out of it by about 1 meV, on average.", "The bands have a gap of 3.90 eV, against a gap of 2.33 eV in r²SCAN with spin–orbit coupling.", "Within 0.3 eV of their top, the valence bands have maxima at the zone-boundary point k = (0.5, 0, 0.5) (2 valleys) and at the zone-boundary point k = (0.5, 0.5, 0.5) (2 valleys, 0.04 eV lower). Here k is in the reciprocal axes of the conventional cell. Valleys with a barrier of under 15 meV between them count as one.", "The highest power factor is sought among the dopings of 10¹⁷ to 10²¹ per cm³ that give the coefficient the carriers' own sign, and leave the Fermi level within 0.5 eV of the gap. At 600 and 900 K it is still rising at one of those limits."]}, "run_times": {"this_property": ["r²SCAN+SOC single point with band energies, 4 runs (22 atoms, 3×3×3 k-mesh): from 20 s (bands at 6 k-points) to 82 s (bands at 71 k-points) on 16 vCPUs (AMD EPYC), summing to 2.8 min.", "Gaussian-process model of a hybrid's correction to the bands, 3 runs: 2 s each on 4 vCPUs (AMD EPYC), summing to 6 s.", "HSE06+SOC single point with band energies, 5 runs (22 atoms, 16 k-points, bands at 6 k-points, light settings): 1.9 to 2.7 min each on 32 vCPUs (AMD EPYC), summing to 11 min.", "BoltzTraP2, band interpolation and Boltzmann transport (22 atoms, 36 bands, 79 irreducible k-points): 9 s on 4 vCPUs (AMD EPYC).", "BoltzTraP2, band interpolation and search for valleys (22 atoms, 36 bands, 79 irreducible k-points): 3 s on 4 vCPUs (AMD EPYC).", "Together these used 6.5 vCPU-hours."]}}